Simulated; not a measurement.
{"formula": "K2GeF6", "space_group": "P6_3mc", "property": "electronic permittivity and Born charges", "method": {"name": "HSE06 perturbation theory, with the ions held, on the structure from r²SCAN", "program": "dft", "known_error": "In our tests of HSE06 on 19 crystals without moments, the electronic permittivity was typically 2% from the measured one, and at worst 35% too low."}, "notes": ["The indices and the reflectance, at normal incidence, hold well below the gap and above the vibrations, and the polarisability is by Clausius and Mossotti's relation. A single permittivity is a mean over directions, and the single index and the reflectance follow from the mean electronic permittivity. The principal indices are listed lowest first, and the birefringence is their spread.", "Tensors have x along a and y in the plane of a and b, and a Born tensor is that of the atom at its site's listed position, with a row for each direction of the field. An element's sites are numbered in the structure's order.", "The structure's stability wasn't tested in HSE06.", "The remaining notes are on the crystal's structure and ground state.", "The gap of a halide in r²SCAN is typically 25 to 35% too narrow, by our tests."], "values": {"electronic_permittivity": 1.95, "refractive_index": 1.4, "principal_refractive_indices": [1.392, 1.399, 1.399], "birefringence": 0.007, "reflectance_below_the_gap": 0.027, "electronic_polarisability_Å3_per_formula_unit": 7.47, "electronic_permittivity_tensor": [[1.96, 0, 0], [0, 1.96, 0], [0, 0, 1.94]], "born_charges_e": [{"site": "K1", "mean": 1.21, "tensor": [[1.23, 0, 0], [0, 1.23, 0], [0, 0, 1.18]]}, {"site": "K2", "mean": 1.18}, {"site": "Ge", "mean": 3.41, "tensor": [[3.45, 0, 0], [0, 3.45, 0], [0, 0, 3.33]]}, {"site": "F1", "mean": -0.98, "tensor": [[-1.08, 0.14, -0.27], [0.14, -0.92, 0.15], [-0.26, 0.15, -0.93]]}, {"site": "F2", "mean": -0.95, "tensor": [[-1.02, 0.12, -0.17], [0.12, -0.88, 0.1], [-0.16, 0.09, -0.97]]}]}, "measured": ["Measured on K2GeF6 (hexagonal): refractive index 1.381 (at 589 nm, along c).", "Measured on K2GeF6 (P-3m1): refractive index 1.383 (at 589 nm, middle principal value)."], "structure": {"cell": {"a": 5.696, "c": 9.26}, "sites": [["K", "2a", 0, 0, 0], ["K", "2b", "1/3", "2/3", 0.2237], ["Ge", "2b", "1/3", "2/3", 0.8402], ["F", "6c", 0.1811, 0.8189, 0.7327], ["F", "6c", 0.4817, 0.5183, 0.9546]], "relaxed_in": "r²SCAN", "starting_structure": "a calculated one from the Materials Project"}, "ground_state": {"method": "r²SCAN", "program": "dft", "energy_above_hull_meV_per_atom": 0, "magnetic_order": "none"}, "run_times": {"this_property": ["HSE06 single point (18 atoms, 18 k-points): 13 s on 16 vCPUs (AMD EPYC).", "HSE06 DFPT permittivity and Born charges with their ground state (18 atoms, 18 k-points, further k-points of its own for the field's response): 33 s on 16 vCPUs (AMD EPYC).", "Together these used 12 vCPU-minutes."]}}